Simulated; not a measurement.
{"formula": "BaCuVS3", "space_group": "Cmcm", "property": "electric field gradients and quadrupole couplings", "method": {"name": "r²SCAN", "program": "dft", "known_error": "In our tests on 74 crystals, none a known magnet or with a U, 83 quadrupole couplings lay typically 10% from the measured ones, but small ones can be far off, and in four salts with nearly degenerate d orbitals Fe's Mössbauer splittings were mostly 1.6 to 3 times too large."}, "notes": ["The gradients are for atoms at rest. Vzz is the tensor's principal value of largest size. A coupling is the size of eQVzz/h, for the isotope's tabulated quadrupole moment Q (Stone, IAEA, INDC(NDS)-0833, 2021). A site's number counts its element's sites in the structure's order.", "The gradients are those of the magnetic state, whose order, uneven filling of the orbitals or slight distortion can give a site a gradient or an asymmetry that the structure's symmetry forbids. Where it makes a site's atoms differ, the largest is given. An NQR line leaves out the hyperfine field of that order, which would split it.", "The remaining notes are on the crystal's structure and ground state.", "r²SCAN can give a metal moments that are too large, or that the real one lacks, and can choose the wrong order."], "caution": "Some of these results are doubtful; see the notes after them.", "structure": {"cell": {"a": 3.835, "b": 13.366, "c": 9.451}, "sites": [["Ba", "4c", 0, 0.2509, 0.25], ["Cu", "4c", 0, 0.5301, 0.25], ["V", "4a", 0, 0, 0], ["S", "4c", 0, 0.9372, 0.25], ["S", "8f", 0, 0.3784, 0.5479]], "relaxed_in": "r²SCAN", "starting_structure": "a calculated one from the Alexandria database"}, "values": {"sites": {"Ba": {"Vzz_1e21_V_per_m2": 5.85, "asymmetry": 0.4, "isotope": "137Ba", "quadrupole_coupling_size_MHz": 33.4, "highest_NQR_line_MHz": 17.1}, "Cu": {"Vzz_1e21_V_per_m2": 1.79, "asymmetry": 0.15, "Vzz_axis": "along b", "isotope": "63Cu", "quadrupole_coupling_size_MHz": 9.51, "highest_NQR_line_MHz": 4.77}, "V": {"Vzz_1e21_V_per_m2": -5.4, "asymmetry": 0.2, "isotope": "51V", "quadrupole_coupling_size_MHz": 6.79, "highest_NQR_line_MHz": 1.45}, "S1": {"Vzz_1e21_V_per_m2": -2.91, "asymmetry": 0.8, "isotope": "33S", "quadrupole_coupling_size_MHz": 4.89, "highest_NQR_line_MHz": 2.69}, "S2": {"Vzz_1e21_V_per_m2": -2.58, "asymmetry": 0.33, "isotope": "33S", "quadrupole_coupling_size_MHz": 4.32, "highest_NQR_line_MHz": 2.2}}}, "ground_state": {"method": "r²SCAN", "program": "dft", "energy_above_hull_meV_per_atom": 21, "magnetic_order": "ferromagnetic", "kind_of_order_is_decided_in_this_method": false}, "notes_on_the_results": {"notes": ["By Löwdin's projections, Cu's d orbitals hold 9.71 electrons, and dxy + dx²−y² − (dxz + dyz)/2 − dz² is +0.02, with z along the axis of Vzz. These counts move charge from anions to cations, so they compare only between sites with like neighbours, and to about 0.03 electron. A positive imbalance makes Vzz more positive, but uneven p orbitals, which aren't counted, often outweigh it.", "At Ba, V, S1 and S2, a coarser mesh of k-points may change the gradient by up to a quarter, or by 0.04 × 10²¹ V/m² where it is small.", "The remaining notes are on the crystal's structure and ground state.", "The magnetic order is undecided, since the lowest states are too close to rank with confidence.", "The ground state's bands, in r²SCAN, touch or overlap only slightly, and that functional can close a real gap."]}, "run_times": {"this_property": ["r²SCAN single point with electric field gradients, 2 runs (12 atoms, spin-polarised): 34 s (432 k-points) and 57 s (864 k-points) on 16 vCPUs (AMD EPYC).", "r²SCAN single point (12 atoms, 432 k-points, spin-polarised): 50 s on 16 vCPUs (AMD EPYC).", "Together these used 38 vCPU-minutes."]}}